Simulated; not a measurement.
{"formula": "NaB3O5", "space_group": "P2_1/c", "property": "relaxed structure and ground state", "method": {"name": "r²SCAN+rVV10", "program": "dft", "in_general": "The crystal is relaxed with density functional theory in a plane-wave PAW code, using r²SCAN+rVV10, with spin. That is r²SCAN, a meta-GGA functional, with the nonlocal rVV10 term for dispersion forces. DFT starts from a learned potential's guess (PET-MAD or PET-OMat) where that lies near the starting structure, and from the starting structure too where the guess goes far. A few collinear magnetic orders are tried wherever a moment survives, and the relaxation keeps the starting symmetry unless such an order lowers it. All this is at 0 K, for perfectly ordered crystals, without zero-point energy, spin–orbit coupling or a Hubbard U."}, "structure": {"cell": {"a": 8.77, "b": 11.083, "c": 12.025, "beta": 89.79}, "sites": [["Na", "4e", 0.0663, 0.1674, 0.2106], ["Na", "4e", 0.3889, 0.0906, 0.0771], ["Na", "4e", 0.407, 0.6296, 0.0613], ["B", "4e", 0.0156, 0.2207, 0.9149], ["B", "4e", 0.1426, 0.6013, 0.4635], ["B", "4e", 0.2069, 0.6179, 0.6637], ["B", "4e", 0.2499, 0.1579, 0.4624], ["B", "4e", 0.2767, 0.1156, 0.6735], ["B", "4e", 0.2948, 0.5378, 0.8449], ["B", "4e", 0.3248, 0.5435, 0.3095], ["B", "4e", 0.3615, 0.1668, 0.8583], ["B", "4e", 0.3661, 0.7396, 0.7862], ["O", "4e", 0.0128, 0.672, 0.4803], ["O", "4e", 0.0582, 0.6764, 0.676], ["O", "4e", 0.1138, 0.1865, 0.3998], ["O", "4e", 0.1725, 0.5732, 0.3559], ["O", "4e", 0.2265, 0.5177, 0.7447], ["O", "4e", 0.2188, 0.1619, 0.5799], ["O", "4e", 0.2284, 0.5675, 0.5521], ["O", "4e", 0.3039, 0.5031, 0.194], ["O", "4e", 0.3154, 0.0412, 0.4293], ["O", "4e", 0.3046, 0.2011, 0.7563], ["O", "4e", 0.3225, 0.713, 0.6811], ["O", "4e", 0.3562, 0.6521, 0.8685], ["O", "4e", 0.3706, 0.2525, 0.443], ["O", "4e", 0.4007, 0.0493, 0.877], ["O", "4e", 0.4218, 0.6501, 0.3138]], "relaxed_in": "r²SCAN+rVV10", "starting_structure": "a measured one from the Crystallography Open Database", "before_relaxation": {"space_group": "P2_1/c", "cell": {"a": 8.99, "b": 11.033, "c": 12.107, "beta": 90.5}, "sites": [["Na", "4e", 0.0594, 0.161, 0.2141], ["Na", "4e", 0.3858, 0.0949, 0.0805], ["Na", "4e", 0.3992, 0.63, 0.0638], ["B", "4e", 0.0154, 0.2197, 0.9165], ["B", "4e", 0.1452, 0.6018, 0.4649], ["B", "4e", 0.2049, 0.6195, 0.6643], ["B", "4e", 0.2488, 0.1577, 0.4641], ["B", "4e", 0.2773, 0.1189, 0.6741], ["B", "4e", 0.286, 0.5403, 0.8471], ["B", "4e", 0.3214, 0.5399, 0.3115], ["B", "4e", 0.3603, 0.1726, 0.8572], ["B", "4e", 0.3601, 0.7412, 0.7882], ["O", "4e", 0.0177, 0.6729, 0.4795], ["O", "4e", 0.0598, 0.6797, 0.6742], ["O", "4e", 0.1157, 0.1913, 0.4008], ["O", "4e", 0.1735, 0.5718, 0.3593], ["O", "4e", 0.221, 0.5198, 0.7472], ["O", "4e", 0.2231, 0.1664, 0.5803], ["O", "4e", 0.2273, 0.5677, 0.5546], ["O", "4e", 0.2973, 0.5009, 0.1969], ["O", "4e", 0.3031, 0.0365, 0.4326], ["O", "4e", 0.3084, 0.2056, 0.7545], ["O", "4e", 0.3193, 0.7147, 0.6837], ["O", "4e", 0.3477, 0.6555, 0.8709], ["O", "4e", 0.3723, 0.2457, 0.4408], ["O", "4e", 0.3953, 0.0541, 0.8796], ["O", "4e", 0.4169, 0.6472, 0.3163]]}}, "values": {"volume_Å3_per_atom": 10.82, "density_g_per_cm3": 2.31, "formation_energy_eV_per_atom": -2.576, "cohesive_energy_eV_per_atom": 6.39, "band_gap_eV": 5.89, "least_direct_gap_eV": 5.89, "magnetic_order": "none"}, "measured": ["The calculation began from the structure of COD 2107353 (Krogh-Moe, Acta Crystallographica Section B, 1972)."], "notes_on_the_results": {"notes": ["Relaxed NaB₃O₅: space group P2_1/c, 108 atoms in the primitive cell, 10.82 Å³ per atom, 2.31 g/cm³", "Neighbours: Na1 has 7 O at 2.32 to 2.80 Å. Na2 and Na3 have 6 O at 2.22 to 2.74 Å [1 more O at 3.05 to 3.12 Å]. B1, B2, B5, B6, B8 and B9 have 3 O at 1.34 to 1.41 Å. B3, B4 and B7 have 4 O at 1.44 to 1.51 Å. O1, O2, O3, O4, O7, O8, O11, O12 and O15 have 2 B at 1.35 to 1.48 Å (119 to 128° apart) and 1 Na at 2.22 to 2.48 Å. O5, O9 and O14 have 2 B at 1.35 to 1.49 Å (117 to 136° apart) and 2 Na at 2.45 to 2.74 Å. O6 and O10 have 2 B at 1.34 to 1.44 Å (121 to 138° apart) and 1 Na at 2.61 to 2.80 Å. O13 has 2 B at 1.36 and 1.51 Å (122° apart) and 2 Na at 2.38 Å. The shortest Na–B distance is 2.77 Å and Na–Na 3.35 Å.", "Formation energy: −2.576 eV per atom, from bcc Na (space group Im-3m), α-rhombohedral B (space group R-3m) and O₂ molecules.", "Cohesive energy: 6.39 eV per atom, from free atoms. The elements' own are Na 1.13, B 6.30, O 2.85.", "Magnetism: no moments survive from a start with parallel spins.", "Band gap (r²SCAN+rVV10): 5.89 eV, direct, at Γ."]}, "run_times": {"this_calculation": ["The learned potential PET-MAD, first guess at the structure, which DFT may not use (108 atoms): 37 s on 4 vCPUs (Intel Xeon).", "r²SCAN+rVV10 single point, 2 runs (108 atoms): 48 s (12 k-points, spin-polarised) and 53 s (36 k-points) on 16 vCPUs (AMD EPYC).", "r²SCAN+rVV10 relaxation (108 atoms, 12 k-points, 8 steps): 2.5 min on 16 vCPUs (AMD EPYC).", "r²SCAN+rVV10 single point with band energies, 2 runs (108 atoms, 12 k-points): 57 s (bands at 56 k-points) and 66 s (bands at 5 k-points) on 16 vCPUs.", "Together these used 1.7 vCPU-hours."]}}